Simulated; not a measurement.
{"material": "amorphous Hf₅₁Si₃₈Al₁₁ oxide", "nominal_atomic_percent": {"Al": 3.74, "Hf": 17.32, "O": 66.04, "Si": 12.9}, "how_its_cells_were_made": "The learned potential PET-MAD-S 1.6 cooled 6 melts of about 101 atoms (starting temperature 4100 to 4500 K) at 91 to 99 K/ps, with its pressure corrected to DFT's, to 45% of their starting temperature, and then to 300 K in a few ps. VASP, in r²SCAN+rVV10 without spin, then relaxed each glass's atoms and volume at 0 K. Springs kept the hot anions from pairing. So fast a quench leaves more disorder than a real glass has, and the composition may really crystallise or unmix.", "cell": "Number 3 of 6. One cell's values scatter about the glass's.", "atoms_in_the_cell": {"Al": 4, "Hf": 17, "O": 66, "Si": 13}, "structure": {"method": "A learned potential's quench, last relaxed in r²SCAN+rVV10 by our DFT code.", "cubic_cell_side_angstrom": 10.868, "positions_angstrom": {"Al": [[1.37, 2.99, 3.39], [5.37, 2.21, 6.25], [6.24, 1.01, 3.7], [4.17, 4.64, 7.24]], "Hf": [[10.13, 9.16, 6.25], [9.03, 2.0, 1.85], [1.78, 6.78, 6.69], [2.51, 9.49, 1.51], [3.27, 1.72, 10.14], [2.01, 6.11, 3.2], [6.38, 7.25, 10.53], [8.88, 4.75, 10.31], [7.12, 4.27, 2.63], [1.8, 9.21, 8.98], [0.12, 10.8, 3.64], [2.86, 6.57, 10.58], [9.81, 3.7, 4.95], [5.9, 0.07, 0.15], [9.37, 9.81, 0.91], [1.91, 2.9, 6.68], [5.54, 4.04, 10.5]], "O": [[1.62, 0.14, 10.17], [9.21, 0.11, 2.68], [10.62, 9.01, 10.05], [6.02, 3.95, 6.77], [1.39, 5.2, 10.51], [8.43, 10.25, 5.83], [2.49, 2.06, 8.34], [2.23, 7.22, 1.57], [5.95, 10.57, 2.62], [4.62, 1.23, 4.43], [10.62, 1.31, 8.75], [2.31, 10.81, 3.27], [5.29, 8.97, 6.84], [4.43, 4.3, 8.93], [5.57, 7.42, 8.82], [9.17, 3.54, 8.87], [1.3, 2.5, 10.73], [4.74, 6.03, 0.22], [8.44, 1.57, 7.36], [2.01, 1.86, 4.84], [1.46, 4.18, 2.05], [8.5, 4.63, 6.05], [10.18, 3.78, 0.67], [8.68, 8.39, 2.06], [3.47, 3.53, 0.42], [2.25, 7.18, 8.73], [0.92, 4.14, 4.64], [9.28, 1.79, 4.89], [0.22, 10.77, 5.62], [3.91, 8.84, 2.77], [4.14, 6.42, 6.84], [10.68, 2.99, 6.81], [6.37, 8.03, 3.38], [5.38, 3.63, 1.8], [0.51, 9.72, 1.83], [6.67, 6.55, 6.52], [2.35, 7.06, 4.84], [7.34, 6.18, 1.76], [1.08, 8.71, 7.17], [10.35, 8.75, 4.24], [7.67, 3.53, 0.65], [10.65, 6.83, 5.83], [8.14, 8.43, 10.35], [2.9, 8.63, 10.59], [3.38, 10.12, 8.27], [3.61, 4.91, 3.04], [5.16, 0.84, 7.27], [10.15, 0.93, 0.41], [5.75, 8.82, 0.88], [7.0, 5.4, 9.92], [3.06, 2.37, 2.7], [6.48, 4.86, 4.39], [7.19, 2.12, 2.79], [2.19, 4.82, 7.15], [9.03, 3.83, 3.1], [0.12, 1.91, 2.86], [3.8, 0.2, 0.66], [8.56, 6.79, 4.13], [7.81, 0.29, 0.56], [6.8, 1.46, 5.35], [5.32, 1.93, 10.26], [9.22, 8.42, 7.88], [9.7, 6.46, 9.73], [0.02, 6.3, 3.15], [5.82, 10.15, 9.25], [3.86, 3.18, 6.2]], "Si": [[6.94, 5.04, 5.94], [0.41, 1.2, 10.21], [0.9, 3.99, 0.54], [3.13, 1.17, 3.88], [3.79, 3.7, 2.02], [8.29, 0.95, 5.87], [10.16, 7.13, 4.28], [4.95, 10.24, 7.87], [5.46, 9.02, 2.5], [9.43, 8.03, 9.4], [7.75, 7.37, 2.84], [9.7, 2.37, 7.95], [5.43, 7.38, 7.2]]}}, "density": {"method": "The volume that VASP's r²SCAN+rVV10 gave after the learned potential's quench.", "known_error": "It was 4% from the measured density (root mean square) in 45 oxide glasses and dense films.", "g_per_cm3": 5.9}, "thermal_conductivity": {"method": "Calculated by the harmonic theory of Allen and Feldman, in r²SCAN+rVV10 without spin, by our plane-wave PAW DFT code. That relaxed the cell's atoms again at its volume, to 0.003 eV/Å, and found its force constants by perturbation theory, at 500 eV and Γ. They were interpolated to 4×4×4 wavevectors, with the long-ranged forces of the Born charges. A mode's diffusivity sums its couplings to the others by the heat flux, and we gave that sum's delta function a Gaussian's standard deviation of 1.3 meV, which is four spacings of the lower half of the modes. The modes have Bose–Einstein statistics, and the structure is frozen at every temperature. Anharmonicity, the long free paths of sound waves, any electrons' heat and a film's interfaces are left out.", "known_error": "It usually reads low, and it failed its check on films. For about 55 bulk oxide glasses at room temperature, it gave a median 0.8 of the measured value, and 0.65 to 1.1 for eight in ten. About a quarter of those were measured as diffusivities, which we multiplied by our own heat capacities. For 19 oxide and nitride films the median was 0.8 too, but that range was 0.5 to 1.6, and it predicted the changes between one laboratory's films no better than assuming none. In–Zn and In–Ga–Zn oxides read 0.45 to 0.75, and no oxide of Hf or Zr could be checked. Other temperatures are nearly unchecked, and the cold values can be much lower still, as Si₃N₄'s was at 100 K.", "at_300_k_w_per_m_k": 0.742, "along_x_y_and_z_at_300_k_w_per_m_k": [0.749, 0.752, 0.726], "by_temperature_w_per_m_k": {"100 K": 0.369, "150 K": 0.508, "200 K": 0.611, "250 K": 0.686, "300 K": 0.742, "400 K": 0.817, "500 K": 0.862, "600 K": 0.89}}, "dielectric_response": {"method": "Perturbation theory in r²SCAN+rVV10 by our DFT code, on a shifted 2×2×2 mesh, with the ions' part from the harmonic modes at Γ. One soft mode can dominate that part in a cell.", "known_error": "These weren't themselves checked against measurements. In 356 oxide cells both constants were a median 2% above those of a method in VASP, whose static constant erred by about 25% against measured oxides. That one was 1.6 to 1.8 times too high for five of nine films with much La or Zr, and only 0.4 to 0.6 of the four highest measured constants, those of Nb₂O₅, SrTa₂O₆, LaLuO₃ and a bismuth borate.", "electronic_dielectric_constant": 3.28, "static_dielectric_constant": 12.1, "mean_born_charges_e": {"Al": 2.93, "Hf": 4.72, "O": -2.07, "Si": 3.46}}, "run_times": ["r²SCAN+rVV10 relaxation, perturbation theory with a field and Allen–Feldman sums in our DFT code (100 atoms): 659 s on 16 vCPUs (AMD EPYC)."]}